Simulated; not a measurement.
{"formula": "C10H18BrNO4S", "space_group": "P2_1", "property": "effective masses", "method": {"name": "r²SCAN+rVV10 without spin–orbit coupling or phonons, as the bare bands' conductivity masses, averaged over each edge's carriers at 300 K", "program": "The DFT code and BoltzTraP2 26.3.1"}, "notes": ["A carrier's mass is the harmonic mean over directions.", "The distance to the next band is the least at one k-point, among the states within 0.1 eV of the edge.", "A density-of-states mass gives the effective density of states at 300 K, and can lie under the conductivity mass where a band isn't parabolic.", "Values are capped at 50 mₑ. A heavier mass is only rough, and the interpolation's noise can make it far too light.", "Coordinates of k are in the reciprocal axes of the conventional cell.", "The remaining notes are on the crystal's structure and ground state.", "In a crystal of molecules, the gap in r²SCAN+rVV10 was typically 35 to 45% narrower than by G₀W₀ in our tests."], "structure": {"cell": {"a": 7.188, "b": 6.941, "c": 12.831, "beta": 103.94}, "sites": [["C", "2a", 0.0214, 0, 0.2881], ["C", "2a", 0.0325, 0.7136, 0.7281], ["C", "2a", 0.1356, 0.9198, 0.2077], ["C", "2a", 0.1559, 0.386, 0.7029], ["C", "2a", 0.1677, 0.028, 0.4982], ["C", "2a", 0.186, 0.7193, 0.2551], ["C", "2a", 0.1909, 0.9675, 0.3895], ["C", "2a", 0.224, 0.754, 0.3764], ["C", "2a", 0.316, 0.0455, 0.2328], ["C", "2a", 0.3644, 0.0625, 0.3563], ["H", "2a", 0.041, 0.964, 0.5172], ["H", "2a", 0.0604, 0.9174, 0.1232], ["H", "2a", 0.0682, 0.6183, 0.2287], ["H", "2a", 0.0922, 0.3088, 0.2909], ["H", "2a", 0.1265, 0.7539, 0.6761], ["H", "2a", 0.1282, 0.2334, 0.6863], ["H", "2a", 0.1546, 0.1845, 0.5016], ["H", "2a", 0.198, 0.2968, 0.034], ["H", "2a", 0.2115, 0.4454, 0.6375], ["H", "2a", 0.2698, 0.3968, 0.7756], ["H", "2a", 0.271, 0.1851, 0.9354], ["H", "2a", 0.2937, 0.9858, 0.5604], ["H", "2a", 0.2851, 0.1867, 0.1961], ["H", "2a", 0.3116, 0.4256, 0.9576], ["H", "2a", 0.3776, 0.2123, 0.3836], ["H", "2a", 0.4352, 0.26, 0.0435], ["H", "2a", 0.4314, 0.9825, 0.2027], ["H", "2a", 0.4983, -0.0079, 0.396], ["O", "2a", 0.0304, 0.7695, 0.9314], ["O", "2a", 0.2205, 0.9839, 0.8466], ["O", "2a", 0.2679, 0.6329, 0.4456], ["O", "2a", 0.3279, 0.6571, 0.8943], ["N", "2a", 0.3043, 0.2926, 0.9927], ["S", "2a", 0.1605, 0.7855, 0.8605], ["Br", "2a", 0.4059, 0.5928, 0.2186]], "relaxed_in": "r²SCAN+rVV10", "starting_structure": "a measured one from the Crystallography Open Database"}, "values": {"electron_mass_mₑ": 15, "electron_masses_by_direction_mₑ": {"at 8° from a": 9.8, "along b": 13, "at 8° from the normal to the ab plane": "over 50"}, "electron_density_of_states_mass_mₑ": 7.5, "effective_density_of_conduction_states_at_300_K_per_cm3": 5.2e+20, "conduction_bottom_at": "zone-boundary point k = (0, 0, 0.5)", "distance_to_the_next_conduction_band_eV": 0.0, "hole_mass_mₑ": 7.8, "hole_masses_by_direction_mₑ": {"along b": 2.9, "along a": 31, "normal to the ab plane": "over 50"}, "hole_density_of_states_mass_mₑ": 11, "effective_density_of_valence_states_at_300_K_per_cm3": 8.8e+20, "valence_top_at": "near k = (0.02, 0.45, −0.48)", "distance_to_the_next_valence_band_eV": 0.0}, "ground_state": {"method": "r²SCAN+rVV10", "program": "dft", "energy_above_hull_meV_per_atom": 155, "magnetic_order": "none"}, "notes_on_the_results": {"notes": ["Electrons, whose edge lies at the zone-boundary point k = (0, 0, 0.5): 9.75 mₑ at 8° from a, 12.8 along b and 56 at 8° from the normal to the ab plane, with a harmonic mean of 15.1. Their density-of-states mass, with all bands and valleys, is 7.54 mₑ. At the edge's own wavevector, the next band lies 0.06 eV higher. Among the states within 0.1 eV of the edge, that vertical distance falls to zero.", "Holes, whose edge lies at a point near k = (0.02, 0.45, −0.48): 2.87 mₑ along b, 30.9 along a and 220 normal to the ab plane, with a harmonic mean of 7.78. Their density-of-states mass, with all bands and valleys, is 10.7 mₑ. At the edge's own wavevector, the next band lies 0.02 eV lower. Among the states within 0.1 eV of the edge, that vertical distance falls to zero."], "on_the_method": {"known_error": "We have no test on crystals of molecules or on bands as narrow as its electrons' and holes', whose masses depend strongly on the functional, and whose real carriers often hop as small polarons."}}, "run_times": {"this_property": ["r²SCAN+rVV10 single point with band energies, 6 runs (70 atoms, 18 k-points): from 17 s (bands at 1 k-point) to 2.6 min (bands at 143 k-points) on 16 vCPUs (Intel Xeon), summing to 9.8 min.", "BoltzTraP2, band interpolation and Boltzmann transport (70 atoms, 4 bands, 246 irreducible k-points): 2 s on 4 vCPUs (AMD EPYC).", "Together these used 2.6 vCPU-hours."]}}